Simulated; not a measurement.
{"material": "Cd on ZnTe(110)", "family": "semiconductors under one contact", "design": {"semiconductor": "ZnTe", "face": "(110)", "contact": "Cd"}, "name": "Cd on ZnTe(110)", "semiconductor": "ZnTe", "semiconductor_face": "(110)", "contact": "Cd", "contact_structure": "hcp", "contact_space_group": "P6_3/mmc", "spin": "none, so any magnetic order is left out", "terminating_element": null, "segregated_element": null, "method": "Periodic cells of alternating semiconductor and contact, each with two interfaces and its own orientation of the contact, which takes the strain. The learned potential PET-MAD chose each cell's endings and arrangement. Our DFT code then relaxed all but the semiconductor's middle in r²SCAN (PAW, 480 eV). A barrier joins r²SCAN's Fermi level to the bulk's HSE06 band edges through the electrostatic potential in that middle, with spin–orbit coupling in the valence edge. It and the interface energy are means of the cell's two interfaces. The interface energy is against the bulk semiconductor and the strained contact, whose strain energy is the learned potential's, at the chemical potentials given, which are in the middle of any range that is left free, and against the pure element for any added atoms. That with no reservoir has each cell at the potentials that favour it least, of those that the two crystals allow. A relaxation has settled once its forces are under 0.12 eV/Å and the next step promises under 0.03 eV, or once they are under 0.35 eV/Å and two steps have gained under 0.03 eV.", "check_against_measurements": {"summary": "The calculated electron barriers were compared with 84 published values, for cleanly laid metals and a few silicides on 16 semiconductors, and their difference between two semiconductors under one contact was 0.42 eV off (root mean square), or 0.38 eV without two partly finished cases. Diamond, SiC, GaN and ZnO were then set aside, as their barriers had been 0.6 to 1.2 eV off in separate checks of changing the contact, and on the other eleven it was 0.30 eV off, against 0.58 eV for predicting none, with barriers that were 0.16 eV too low on average, and nearly 0.4 eV on ZnS, ZnTe and CdTe. The difference between two contacts on one III–V crystal was worse than predicting none, and so was that between two nitrides or other such compounds on Si or Ge. On Ge, counting a later comparison, six of the seven contacts that were calculated under 0.35 eV measure 0.49 to 0.60. The ordered alloys, InAs, GaSb, AlSb, AlP, BP, BAs, BeTe, CdSe, the polar faces of CdS, compound contacts on any of these but Si and Ge, hole barriers, interface energies and the effect of changing the face are unchecked.", "properties": {"electron barrier": {"bar": "missed, with an error in a change of 0.42 eV, against a bar of 0.40 and 1.50 for predicting no change, once two partly finished cases are counted", "least_change_taken_as_resolved": "0.45 eV"}}, "failed": {"a barrier's change between two contacts on one III–V crystal": "an error in a change of 0.22 eV, against a bar of 0.40 and 0.17 for predicting no change", "a barrier's change between two nitrides or other such compounds on Si or Ge": "an error in a change of 0.36 eV, against a bar of 0.40 and 0.26 for predicting no change"}}, "notes": ["every interface is clean and at 0 K; the search lets the outer 3 to 4 Å of each crystal mix, which for a reactive metal can take up most or all of the contact, as that may be only 11 Å thick", "the search is short and can miss the lowest arrangement, and the barriers have no image lowering or band bending", "the k-mesh is shifted to leave out the zone's centre, so states at a band's very edge aren't sampled; a negative barrier means that the Fermi level lies in the band, and its size is rough", "VASP supplied the band edges' small steps from the k-mesh to the true extrema, and the spin–orbit shift"], "caution": "Some of these results are doubtful; see the notes after them.", "electron_barrier_eV": 1.27, "hole_barrier_eV": 0.69, "hse06_band_gap_eV": 1.96, "interface_energy_J_per_m2": 0.15, "interface_energy_with_no_reservoir_J_per_m2": 0.53, "values_are": "means over the cells", "cells_without_a_result": 0, "barrier_standard_error_eV": 0.07, "barrier_standard_error_is": "from the 0.14 eV by which such a contact's cells usually scatter", "chemical_potentials_against_the_elements_eV": {"Zn": -0.57, "Te": -0.57, "Cd": 0.0}, "cells": [{"contact_face": "(10-10)", "contact_strains_percent": [-1.4, -6.1], "area_angstrom2": 79.3, "formula": "Cd56Te44Zn36", "electron_barrier_eV": 1.26, "hole_barrier_eV": 0.7, "interface_energy_J_per_m2": 0.12, "k_mesh": [4, 2, 1], "largest_force_eV_per_angstrom": 0.051, "relaxation_settled": true, "thickest_mixed_layer_angstrom": 2.4, "contact_atoms": 56, "contact_atoms_over_3.6_angstrom_from_the_semiconductors": 40, "structure_from_the_learned_potential": {"lattice_angstrom": [[0.0, 6.115, 0.0], [-12.971, 0.0, 0.0], [-3.403, 0.914, 46.555]], "species": ["Cd", "Cd", "Cd", "Cd", "Cd", "Cd", "Cd", "Cd", "Cd", "Cd", "Te", "Cd", "Cd", "Cd", "Cd", "Te", "Cd", "Te", "Te", "Zn", "Te", "Te", "Te", "Zn", "Zn", "Te", "Te", "Zn", "Zn", "Te", "Zn", "Zn", "Zn", "Te", "Te", "Te", "Zn", "Te", "Te", "Te", "Zn", "Zn", "Zn", "Te", "Te", "Te", "Zn", "Zn", "Zn", "Te", "Te", "Te", "Zn", "Zn", "Zn", "Te", "Te", "Te", "Zn", "Zn", "Zn", "Te", "Te", "Te", "Zn", "Zn", "Zn", "Te", "Te", "Te", "Zn", "Zn", "Zn", "Te", "Te", "Zn", "Te", "Zn", "Zn", "Zn", "Zn", "Te", "Zn", "Te", "Te", "Te", "Te", "Zn", "Zn", "Zn", "Te", "Cd", "Te", "Te", "Te", "Cd", "Cd", "Cd", "Te", "Cd", "Cd", "Cd", "Cd", "Cd", "Cd", "Cd", "Cd", "Cd", "Cd", "Cd", "Cd", "Cd", "Cd", "Cd", "Cd", "Cd", "Cd", "Cd", "Cd", "Cd", "Cd", "Cd", "Cd", "Cd", "Cd", "Cd", "Cd", "Cd", "Cd", "Cd", "Cd", "Cd", "Cd", "Cd", "Cd", "Cd"], "cartesian_positions_angstrom": [[-8.32, 0.818, -19.179], [-5.448, 1.45, -19.476], [-11.01, -0.297, -18.636], [-0.421, 4.386, -19.416], [-2.964, 2.964, -19.036], [-5.791, 4.696, -18.103], [-11.426, 3.007, -17.411], [-8.723, 4.139, -17.828], [-9.395, 0.798, -16.281], [-6.859, 2.118, -17.024], [-2.243, 1.669, -16.502], [-12.51, 0.607, -16.197], [-4.845, 0.498, -16.013], [-6.539, 2.841, -14.341], [-10.706, 2.912, -14.494], [-12.845, 4.805, -14.145], [-2.147, 3.193, -14.113], [-8.628, 4.864, -14.281], [-4.445, 4.739, -13.991], [-8.677, 6.084, -11.93], [-2.157, 1.504, -11.844], [-6.53, 1.516, -11.84], [-10.79, 1.564, -11.942], [-12.924, 0.034, -11.86], [-4.359, 0.035, -11.784], [-8.66, 4.6, -9.746], [-12.967, 4.586, -9.734], [-6.508, 3.076, -9.707], [-2.155, 3.059, -9.709], [-4.327, 4.572, -9.685], [-10.802, 3.064, -9.751], [-8.656, 6.115, -7.569], [-12.964, 6.112, -7.565], [-6.492, 1.529, -7.562], [-10.813, 1.538, -7.582], [-2.158, 1.522, -7.557], [-4.327, 6.123, -7.548], [0.0, 4.586, -5.405], [-8.647, 4.586, -5.405], [-4.324, 4.586, -5.405], [-10.809, 3.057, -5.405], [-6.486, 3.057, -5.405], [-2.162, 3.057, -5.405], [-10.809, 1.529, -3.243], [-6.486, 1.529, -3.243], [-2.162, 1.529, -3.243], [-8.647, 0.0, -3.243], [-4.324, 0.0, -3.243], [0.0, 0.0, -3.243], [-8.647, 4.586, -1.081], [-4.324, 4.586, -1.081], [0.0, 4.586, -1.081], [-6.486, 3.057, -1.081], [-2.162, 3.057, -1.081], [-10.809, 3.057, -1.081], [-6.486, 1.529, 1.081], [-2.162, 1.529, 1.081], [-10.809, 1.529, 1.081], [-4.324, 0.0, 1.081], [0.0, 0.0, 1.081], [-8.647, 0.0, 1.081], [-4.324, 4.586, 3.243], [0.0, 4.586, 3.243], [-8.647, 4.586, 3.243], [-2.162, 3.057, 3.243], [-10.809, 3.057, 3.243], [-6.486, 3.057, 3.243], [-2.162, 1.529, 5.405], [-10.809, 1.529, 5.405], [-6.486, 1.529, 5.405], [0.0, 0.0, 5.405], [-8.647, 0.0, 5.405], [-4.324, 0.0, 5.405], [-8.644, 4.571, 7.54], [-0.001, 4.575, 7.556], [-10.809, 3.049, 7.568], [-4.324, 4.59, 7.577], [-2.167, 3.054, 7.571], [-6.476, 3.05, 7.566], [-0.009, 0.009, 9.692], [-8.646, 6.105, 9.682], [-10.813, 1.512, 9.727], [-4.31, 6.126, 9.737], [-2.159, 1.535, 9.748], [-6.482, 1.519, 9.73], [-0.029, 4.609, 11.859], [-8.667, 4.521, 11.788], [-10.88, 3.042, 11.875], [-6.435, 3.1, 11.852], [-2.162, 3.054, 11.907], [-4.284, 4.606, 11.918], [-8.693, 0.184, 13.946], [-6.3, 1.61, 14.053], [-10.889, 1.889, 14.242], [-2.117, 1.774, 14.272], [0.12, 5.973, 14.392], [-4.247, 5.763, 14.56], [-12.954, 3.456, 15.693], [-8.728, 4.579, 16.195], [-3.63, 3.295, 16.164], [-6.586, 2.782, 16.609], [-12.717, 5.757, 17.441], [-4.53, 5.653, 17.464], [-2.196, 0.93, 18.514], [-7.35, 6.234, 18.041], [-12.707, 2.426, 18.422], [-10.411, 4.117, 18.416], [-10.302, 0.975, 19.034], [-4.778, 2.292, 18.878], [-2.185, 4.06, 18.723], [-7.805, 2.653, 19.34], [-3.656, 0.703, 21.436], [-1.061, 2.271, 21.162], [-5.77, 5.014, 20.123], [-8.716, 5.166, 20.65], [-11.438, 3.68, 21.053], [-6.143, 2.177, 21.78], [-3.616, 3.842, 21.641], [-9.048, 1.838, 21.912], [-11.687, 0.641, 22.123], [-1.026, 5.401, 21.106], [-4.975, 0.787, 24.523], [-2.421, 2.298, 23.907], [-6.878, 5.37, 22.888], [-9.746, 4.562, 23.346], [-12.764, 3.867, 23.65], [-7.525, 2.307, 24.459], [-4.997, 3.852, 24.612], [-10.387, 1.603, 24.625], [-13.149, 6.871, 25.001], [-2.469, 5.39, 24.108], [-6.332, 6.861, 27.475], [-3.638, 2.26, 26.888], [-8.131, 5.392, 25.618], [-11.028, 4.716, 25.98], [-0.962, 3.72, 26.335]]}, "structure_relaxed_in_r2scan": {"lattice_angstrom": [[0.0, 6.115, 0.0], [-12.971, 0.0, 0.0], [-3.366, 1.071, 46.584]], "species": ["Cd", "Cd", "Cd", "Cd", "Cd", "Cd", "Cd", "Cd", "Cd", "Cd", "Te", "Cd", "Cd", "Cd", "Cd", "Te", "Cd", "Te", "Te", "Zn", "Te", "Te", "Te", "Zn", "Zn", "Te", "Te", "Zn", "Zn", "Te", "Zn", "Zn", "Zn", "Te", "Te", "Te", "Zn", "Te", "Te", "Te", "Zn", "Zn", "Zn", "Te", "Te", "Te", "Zn", "Zn", "Zn", "Te", "Te", "Te", "Zn", "Zn", "Zn", "Te", "Te", "Te", "Zn", "Zn", "Zn", "Te", "Te", "Te", "Zn", "Zn", "Zn", "Te", "Te", "Te", "Zn", "Zn", "Zn", "Te", "Te", "Zn", "Te", "Zn", "Zn", "Zn", "Zn", "Te", "Zn", "Te", "Te", "Te", "Te", "Zn", "Zn", "Zn", "Te", "Cd", "Te", "Te", "Te", "Cd", "Cd", "Cd", "Te", "Cd", "Cd", "Cd", "Cd", "Cd", "Cd", "Cd", "Cd", "Cd", "Cd", "Cd", "Cd", "Cd", "Cd", "Cd", "Cd", "Cd", "Cd", "Cd", "Cd", "Cd", "Cd", "Cd", "Cd", "Cd", "Cd", "Cd", "Cd", "Cd", "Cd", "Cd", "Cd", "Cd", "Cd", "Cd", "Cd", "Cd"], "cartesian_positions_angstrom": [[-8.409, 0.946, -19.233], [-5.469, 1.387, -19.356], [-10.997, -0.354, -18.716], [-0.369, 4.257, -19.566], [-2.908, 2.89, -19.099], [-5.637, 4.52, -18.094], [-11.432, 3.154, -17.295], [-8.613, 4.264, -17.849], [-9.459, 0.848, -16.266], [-6.953, 2.08, -16.942], [-2.134, 1.66, -16.523], [-12.455, 0.51, -16.321], [-4.784, 0.482, -16.158], [-6.496, 2.817, -14.323], [-10.74, 2.972, -14.413], [-12.887, 4.839, -14.138], [-2.166, 3.191, -14.136], [-8.625, 4.876, -14.292], [-4.442, 4.767, -14.035], [-8.682, 6.078, -11.938], [-2.168, 1.522, -11.846], [-6.537, 1.517, -11.817], [-10.791, 1.565, -11.921], [-12.94, 0.048, -11.852], [-4.362, 0.036, -11.801], [-8.661, 4.6, -9.742], [-12.967, 4.592, -9.732], [-6.506, 3.083, -9.702], [-2.158, 3.067, -9.711], [-4.326, 4.579, -9.693], [-10.804, 3.072, -9.742], [-8.656, 6.118, -7.57], [-12.966, 6.116, -7.565], [-6.492, 1.53, -7.557], [-10.812, 1.536, -7.578], [-2.157, 1.529, -7.557], [-4.325, 6.126, -7.552], [0.0, 4.586, -5.405], [-8.647, 4.586, -5.405], [-4.324, 4.586, -5.405], [-10.809, 3.057, -5.405], [-6.486, 3.057, -5.405], [-2.162, 3.057, -5.405], [-10.809, 1.529, -3.243], [-6.486, 1.529, -3.243], [-2.162, 1.529, -3.243], [-8.647, 0.0, -3.243], [-4.324, 0.0, -3.243], [0.0, 0.0, -3.243], [-8.647, 4.586, -1.081], [-4.324, 4.586, -1.081], [0.0, 4.586, -1.081], [-6.486, 3.057, -1.081], [-2.162, 3.057, -1.081], [-10.809, 3.057, -1.081], [-6.486, 1.529, 1.081], [-2.162, 1.529, 1.081], [-10.809, 1.529, 1.081], [-4.324, 0.0, 1.081], [0.0, 0.0, 1.081], [-8.647, 0.0, 1.081], [-4.324, 4.586, 3.243], [0.0, 4.586, 3.243], [-8.647, 4.586, 3.243], [-2.162, 3.057, 3.243], [-10.809, 3.057, 3.243], [-6.486, 3.057, 3.243], [-2.162, 1.529, 5.405], [-10.809, 1.529, 5.405], [-6.486, 1.529, 5.405], [0.0, 0.0, 5.405], [-8.647, 0.0, 5.405], [-4.324, 0.0, 5.405], [-8.647, 4.576, 7.537], [-0.007, 4.582, 7.558], [-10.815, 3.058, 7.566], [-4.322, 4.595, 7.577], [-2.169, 3.058, 7.572], [-6.477, 3.061, 7.56], [-0.017, 0.014, 9.698], [-8.653, 6.121, 9.672], [-10.822, 1.519, 9.719], [-4.312, 6.14, 9.732], [-2.162, 1.548, 9.754], [-6.484, 1.527, 9.716], [-0.044, 4.629, 11.861], [-8.689, 4.524, 11.759], [-10.909, 3.043, 11.878], [-6.445, 3.12, 11.828], [-2.176, 3.066, 11.925], [-4.296, 4.624, 11.906], [-8.702, 0.174, 13.922], [-6.33, 1.624, 14.024], [-10.9, 1.884, 14.237], [-2.14, 1.816, 14.302], [0.105, 5.961, 14.417], [-4.298, 5.775, 14.558], [-12.963, 3.444, 15.723], [-8.681, 4.581, 16.176], [-3.723, 3.355, 16.126], [-6.596, 2.7, 16.64], [-12.673, 5.778, 17.41], [-4.528, 5.714, 17.505], [-2.159, 0.846, 18.703], [-7.406, 6.252, 18.103], [-12.691, 2.43, 18.46], [-10.407, 4.159, 18.396], [-10.252, 0.993, 19.029], [-4.732, 2.294, 18.884], [-2.192, 3.992, 18.76], [-7.792, 2.666, 19.396], [-3.691, 0.707, 21.435], [-0.991, 2.209, 21.172], [-5.791, 4.963, 20.18], [-8.773, 5.11, 20.69], [-11.336, 3.45, 21.071], [-6.144, 2.249, 21.805], [-3.56, 3.853, 21.642], [-8.97, 1.637, 22.016], [-11.668, 0.515, 22.218], [-1.0, 5.339, 21.132], [-4.979, 0.825, 24.46], [-2.376, 2.286, 23.848], [-6.923, 5.456, 22.89], [-9.725, 4.354, 23.363], [-12.775, 3.855, 23.604], [-7.517, 2.389, 24.558], [-4.972, 3.865, 24.5], [-10.37, 1.586, 24.686], [-13.131, 6.909, 25.003], [-2.442, 5.414, 24.141], [-6.28, 6.918, 27.42], [-3.593, 2.284, 26.745], [-8.19, 5.507, 25.538], [-11.057, 4.717, 25.963], [-0.999, 3.854, 26.368]]}}, {"contact_face": "(10-10)", "contact_strains_percent": [5.8, -2.8], "area_angstrom2": 52.9, "formula": "Cd31Te26Zn22", "electron_barrier_eV": 1.35, "hole_barrier_eV": 0.6, "interface_energy_J_per_m2": 0.2, "rough_electron_barriers_at_the_semiconductors_upper_and_lower_faces_from_the_field_in_its_middle_eV": [1.27, 1.44], "k_mesh": [4, 4, 1], "largest_force_eV_per_angstrom": 0.091, "relaxation_settled": true, "thickest_mixed_layer_angstrom": 0.0, "contact_atoms": 31, "contact_atoms_over_3.6_angstrom_from_the_semiconductors": 23, "structure_from_the_learned_potential": {"lattice_angstrom": [[0.0, 6.115, 0.0], [-8.647, 0.0, 0.0], [3.006, 3.036, 40.814]], "species": ["Cd", "Cd", "Cd", "Cd", "Cd", "Te", "Te", "Cd", "Te", "Zn", "Zn", "Te", "Te", "Te", "Zn", "Zn", "Zn", "Zn", "Te", "Te", "Te", "Te", "Zn", "Zn", "Te", "Te", "Zn", "Zn", "Te", "Te", "Zn", "Zn", "Te", "Te", "Zn", "Zn", "Te", "Te", "Zn", "Zn", "Te", "Te", "Zn", "Zn", "Te", "Zn", "Zn", "Te", "Zn", "Zn", "Te", "Te", "Te", "Te", "Cd", "Cd", "Cd", "Cd", "Cd", "Cd", "Cd", "Cd", "Cd", "Cd", "Cd", "Cd", "Cd", "Cd", "Cd", "Cd", "Cd", "Cd", "Cd", "Cd", "Cd", "Cd", "Cd", "Cd", "Cd"], "cartesian_positions_angstrom": [[-7.638, 2.401, -16.995], [-1.798, 1.519, -16.94], [-4.592, 2.34, -16.886], [-6.429, 0.263, -15.489], [-2.219, 2.869, -14.518], [-0.008, 4.819, -14.207], [-4.302, 4.891, -14.164], [-6.441, 2.989, -14.218], [-2.164, 1.574, -11.928], [-0.034, 6.114, -11.898], [-4.296, 6.127, -11.835], [-6.49, 1.49, -11.814], [-0.011, 4.595, -9.735], [-4.316, 4.58, -9.712], [-2.156, 3.059, -9.735], [-6.493, 3.084, -9.698], [-0.004, 6.114, -7.564], [-4.32, 6.117, -7.558], [-2.161, 1.533, -7.571], [-6.488, 1.528, -7.558], [-4.324, 4.586, -5.405], [0.0, 4.586, -5.405], [-2.162, 3.057, -5.405], [-6.486, 3.057, -5.405], [-2.162, 1.529, -3.243], [-6.486, 1.529, -3.243], [0.0, 0.0, -3.243], [-4.324, 0.0, -3.243], [0.0, 4.586, -1.081], [-4.324, 4.586, -1.081], [-6.486, 3.057, -1.081], [-2.162, 3.057, -1.081], [-6.486, 1.529, 1.081], [-2.162, 1.529, 1.081], [-4.324, 0.0, 1.081], [0.0, 0.0, 1.081], [-4.324, 4.586, 3.243], [0.0, 4.586, 3.243], [-2.162, 3.057, 3.243], [-6.486, 3.057, 3.243], [-2.162, 1.529, 5.405], [-6.486, 1.529, 5.405], [0.0, 0.0, 5.405], [-4.324, 0.0, 5.405], [0.005, 4.579, 7.556], [-6.48, 3.064, 7.559], [-2.159, 3.068, 7.554], [-4.322, 4.58, 7.563], [-8.632, 0.014, 9.677], [-4.318, 6.107, 9.696], [-2.16, 1.525, 9.719], [-6.471, 1.537, 9.74], [-8.634, 4.754, 11.946], [-4.316, 4.822, 12.031], [-6.418, 2.766, 12.361], [-2.194, 2.724, 12.336], [-2.072, -0.0, 13.549], [-6.558, 0.053, 13.545], [-4.589, 2.246, 15.1], [-7.479, 2.369, 15.158], [-1.699, 2.368, 15.178], [-0.226, 5.108, 15.832], [-3.131, 5.042, 16.016], [-5.99, 5.032, 16.072], [-6.026, 1.982, 17.792], [-0.237, 1.726, 17.729], [-3.136, 1.877, 17.737], [-7.466, 4.852, 18.609], [-1.666, 4.99, 18.609], [-4.566, 5.087, 18.63], [-7.418, 1.717, 20.475], [-1.626, 2.019, 20.33], [-4.576, 2.051, 20.347], [-0.245, 4.986, 21.241], [-3.112, 4.872, 21.225], [-6.004, 5.005, 21.254], [-0.226, 2.01, 23.164], [-3.087, 1.775, 22.838], [-5.956, 2.033, 23.282]]}, "structure_relaxed_in_r2scan": {"lattice_angstrom": [[0.0, 6.115, 0.0], [-8.647, 0.0, 0.0], [3.042, 3.047, 40.869]], "species": ["Cd", "Cd", "Cd", "Cd", "Cd", "Te", "Te", "Cd", "Te", "Zn", "Zn", "Te", "Te", "Te", "Zn", "Zn", "Zn", "Zn", "Te", "Te", "Te", "Te", "Zn", "Zn", "Te", "Te", "Zn", "Zn", "Te", "Te", "Zn", "Zn", "Te", "Te", "Zn", "Zn", "Te", "Te", "Zn", "Zn", "Te", "Te", "Zn", "Zn", "Te", "Zn", "Zn", "Te", "Zn", "Zn", "Te", "Te", "Te", "Te", "Cd", "Cd", "Cd", "Cd", "Cd", "Cd", "Cd", "Cd", "Cd", "Cd", "Cd", "Cd", "Cd", "Cd", "Cd", "Cd", "Cd", "Cd", "Cd", "Cd", "Cd", "Cd", "Cd", "Cd", "Cd"], "cartesian_positions_angstrom": [[-7.795, 2.353, -16.907], [-1.922, 1.536, -16.962], [-4.656, 2.376, -16.88], [-6.434, 0.167, -15.599], [-2.116, 2.918, -14.559], [0.058, 4.823, -14.132], [-4.296, 4.871, -14.194], [-6.414, 2.936, -14.23], [-2.159, 1.583, -11.957], [-0.029, 6.134, -11.848], [-4.287, 6.116, -11.862], [-6.472, 1.493, -11.806], [-0.008, 4.589, -9.711], [-4.303, 4.586, -9.716], [-2.155, 3.05, -9.757], [-6.479, 3.097, -9.708], [-0.002, 6.124, -7.561], [-4.318, 6.124, -7.564], [-2.16, 1.534, -7.574], [-6.484, 1.532, -7.562], [-4.324, 4.586, -5.405], [0.0, 4.586, -5.405], [-2.162, 3.057, -5.405], [-6.486, 3.057, -5.405], [-2.162, 1.529, -3.243], [-6.486, 1.529, -3.243], [0.0, 0.0, -3.243], [-4.324, 0.0, -3.243], [0.0, 4.586, -1.081], [-4.324, 4.586, -1.081], [-6.486, 3.057, -1.081], [-2.162, 3.057, -1.081], [-6.486, 1.529, 1.081], [-2.162, 1.529, 1.081], [-4.324, 0.0, 1.081], [0.0, 0.0, 1.081], [-4.324, 4.586, 3.243], [0.0, 4.586, 3.243], [-2.162, 3.057, 3.243], [-6.486, 3.057, 3.243], [-2.162, 1.529, 5.405], [-6.486, 1.529, 5.405], [0.0, 0.0, 5.405], [-4.324, 0.0, 5.405], [0.01, 4.564, 7.544], [-6.476, 3.051, 7.568], [-2.161, 3.064, 7.559], [-4.323, 4.567, 7.549], [-8.619, -0.001, 9.663], [-4.317, 6.067, 9.705], [-2.16, 1.488, 9.692], [-6.457, 1.518, 9.736], [-8.634, 4.693, 11.894], [-4.301, 4.71, 11.992], [-6.523, 2.695, 12.391], [-2.172, 2.619, 12.318], [-2.068, -0.142, 13.54], [-6.504, -0.036, 13.505], [-4.574, 2.295, 15.295], [-7.476, 2.186, 15.169], [-1.678, 2.22, 15.135], [-0.215, 5.258, 15.876], [-3.091, 4.892, 16.08], [-5.969, 5.01, 16.084], [-6.056, 2.131, 17.873], [-0.307, 2.18, 17.814], [-3.16, 1.659, 17.851], [-7.457, 4.921, 18.565], [-1.617, 5.302, 18.659], [-4.558, 5.008, 18.622], [-7.479, 1.571, 20.417], [-1.657, 2.174, 20.437], [-4.642, 2.304, 20.379], [-0.231, 5.0, 21.228], [-3.111, 5.011, 21.173], [-5.994, 5.16, 21.254], [-0.24, 2.093, 23.089], [-3.176, 1.622, 22.802], [-5.957, 2.171, 23.373]]}}, {"contact_face": "(0001)", "contact_strains_percent": [0.5, -5.8], "area_angstrom2": 79.3, "formula": "Cd53Te42Zn36", "electron_barrier_eV": 1.21, "hole_barrier_eV": 0.75, "interface_energy_J_per_m2": 0.14, "k_mesh": [4, 4, 1], "largest_force_eV_per_angstrom": 0.052, "relaxation_settled": true, "thickest_mixed_layer_angstrom": 2.1, "contact_atoms": 53, "contact_atoms_over_3.6_angstrom_from_the_semiconductors": 36, "structure_from_the_learned_potential": {"lattice_angstrom": [[4.324, 6.115, 0.0], [-8.647, 6.115, 0.0], [-2.776, 0.364, 44.349]], "species": ["Cd", "Cd", "Cd", "Cd", "Cd", "Cd", "Cd", "Te", "Cd", "Cd", "Cd", "Cd", "Te", "Te", "Zn", "Te", "Te", "Zn", "Te", "Zn", "Te", "Zn", "Te", "Zn", "Te", "Zn", "Zn", "Te", "Zn", "Zn", "Te", "Te", "Te", "Zn", "Te", "Te", "Te", "Zn", "Zn", "Zn", "Te", "Te", "Te", "Zn", "Zn", "Zn", "Te", "Te", "Te", "Zn", "Zn", "Zn", "Te", "Te", "Te", "Zn", "Zn", "Zn", "Te", "Te", "Te", "Zn", "Zn", "Zn", "Te", "Te", "Te", "Zn", "Zn", "Zn", "Te", "Te", "Zn", "Te", "Zn", "Zn", "Zn", "Zn", "Zn", "Te", "Te", "Te", "Te", "Zn", "Zn", "Te", "Te", "Cd", "Cd", "Te", "Te", "Cd", "Cd", "Cd", "Cd", "Cd", "Cd", "Cd", "Cd", "Cd", "Cd", "Cd", "Cd", "Cd", "Cd", "Cd", "Cd", "Cd", "Cd", "Cd", "Cd", "Cd", "Cd", "Cd", "Cd", "Cd", "Cd", "Cd", "Cd", "Cd", "Cd", "Cd", "Cd", "Cd", "Cd", "Cd", "Cd", "Cd", "Cd", "Cd", "Cd"], "cartesian_positions_angstrom": [[-4.466, 9.525, -17.964], [-1.732, 10.674, -17.454], [-3.108, 5.017, -17.219], [1.631, 5.151, -18.141], [-1.367, 2.583, -17.184], [4.172, 6.093, -16.624], [-7.056, 8.38, -17.166], [-2.098, 7.875, -16.419], [0.76, 6.951, -16.059], [-5.072, 6.876, -15.804], [-2.196, 2.943, -14.435], [-6.436, 9.036, -14.336], [0.039, 4.751, -14.231], [-4.257, 10.866, -14.104], [-2.192, 9.213, -14.052], [-4.413, 4.722, -13.976], [2.157, 7.647, -11.923], [0.014, 6.087, -11.931], [-2.154, 7.65, -11.919], [-4.323, 12.263, -11.85], [-6.489, 7.658, -11.834], [-4.331, 6.159, -11.763], [-0.016, 4.6, -9.748], [-2.156, 3.048, -9.739], [-4.32, 10.698, -9.724], [-2.159, 9.168, -9.736], [2.151, 3.09, -9.699], [-4.316, 4.572, -9.683], [-0.002, 6.115, -7.567], [-4.32, 12.228, -7.56], [2.164, 7.64, -7.573], [-6.488, 7.648, -7.561], [-2.164, 7.645, -7.571], [-4.325, 6.125, -7.542], [-4.324, 4.586, -5.405], [-4.324, 10.701, -5.405], [0.0, 4.586, -5.405], [-2.162, 9.172, -5.405], [-6.486, 9.172, -5.405], [-2.162, 3.057, -5.405], [-2.162, 7.643, -3.243], [-6.486, 7.643, -3.243], [-2.162, 1.529, -3.243], [-4.324, 6.115, -3.243], [-8.647, 6.115, -3.243], [0.0, 6.115, -3.243], [-4.324, 4.586, -1.081], [-4.324, 10.701, -1.081], [0.0, 4.586, -1.081], [-2.162, 9.172, -1.081], [-6.486, 9.172, -1.081], [-2.162, 3.057, -1.081], [-2.162, 7.643, 1.081], [-6.486, 7.643, 1.081], [-2.162, 1.529, 1.081], [-4.324, 6.115, 1.081], [-8.647, 6.115, 1.081], [0.0, 6.115, 1.081], [-4.324, 4.586, 3.243], [-4.324, 10.701, 3.243], [0.0, 4.586, 3.243], [-2.162, 9.172, 3.243], [-6.486, 9.172, 3.243], [-2.162, 3.057, 3.243], [-2.162, 7.643, 5.405], [-6.486, 7.643, 5.405], [-2.162, 1.529, 5.405], [-4.324, 6.115, 5.405], [-8.647, 6.115, 5.405], [0.0, 6.115, 5.405], [-4.324, 4.585, 7.569], [-4.32, 10.701, 7.561], [-2.162, 9.176, 7.553], [-0.004, 4.569, 7.563], [-2.17, 3.051, 7.559], [-6.476, 9.171, 7.572], [-0.022, 6.128, 9.684], [-8.614, 6.128, 9.695], [-4.32, 6.114, 9.725], [2.159, 7.604, 9.702], [-2.176, 7.653, 9.719], [-6.459, 7.662, 9.764], [-4.306, 4.58, 11.898], [-2.181, 9.223, 11.821], [-2.195, 2.989, 11.846], [-0.136, 4.636, 11.894], [-4.216, 10.891, 11.956], [-6.477, 9.092, 12.268], [-7.052, 6.533, 13.891], [-2.215, 1.534, 14.139], [-2.298, 7.998, 14.191], [-4.173, 5.754, 14.563], [-0.28, 5.905, 14.495], [0.396, 2.935, 14.908], [-5.223, 8.645, 14.967], [3.69, 5.48, 15.523], [-2.174, 10.552, 15.872], [-3.411, 3.359, 15.97], [0.122, 4.713, 17.106], [-5.394, 6.82, 17.521], [-2.603, 5.784, 17.358], [0.475, 1.891, 17.843], [-0.254, 7.44, 18.054], [-5.731, 9.678, 17.658], [-3.006, 8.526, 18.122], [2.443, 6.335, 18.232], [-3.41, 11.392, 18.716], [-4.95, 4.124, 18.687], [-2.11, 3.066, 18.69], [-3.987, 6.33, 20.497], [-4.351, 9.175, 20.838], [1.574, 4.176, 20.33], [-1.184, 5.298, 20.356], [-6.306, 4.724, 21.637], [-0.482, -0.273, 21.634], [1.198, 6.985, 21.038], [-1.598, 8.036, 21.08], [-6.746, 7.459, 20.74], [-0.732, 2.578, 21.422], [-3.549, 3.645, 21.658], [-2.564, 5.88, 23.433], [-2.912, 8.638, 24.141], [-5.632, 9.818, 23.627], [0.311, 4.838, 23.204], [-4.827, 4.267, 24.675], [-3.256, 11.46, 24.358], [2.485, 6.38, 24.788], [-0.154, 7.563, 24.015], [-5.292, 6.997, 23.758], [0.598, 2.022, 24.157], [-2.081, 3.17, 24.411]]}, "structure_relaxed_in_r2scan": {"lattice_angstrom": [[4.324, 6.115, 0.0], [-8.647, 6.115, 0.0], [-2.669, 0.352, 44.452]], "species": ["Cd", "Cd", "Cd", "Cd", "Cd", "Cd", "Cd", "Te", "Cd", "Cd", "Cd", "Cd", "Te", "Te", "Zn", "Te", "Te", "Zn", "Te", "Zn", "Te", "Zn", "Te", "Zn", "Te", "Zn", "Zn", "Te", "Zn", "Zn", "Te", "Te", "Te", "Zn", "Te", "Te", "Te", "Zn", "Zn", "Zn", "Te", "Te", "Te", "Zn", "Zn", "Zn", "Te", "Te", "Te", "Zn", "Zn", "Zn", "Te", "Te", "Te", "Zn", "Zn", "Zn", "Te", "Te", "Te", "Zn", "Zn", "Zn", "Te", "Te", "Te", "Zn", "Zn", "Zn", "Te", "Te", "Zn", "Te", "Zn", "Zn", "Zn", "Zn", "Zn", "Te", "Te", "Te", "Te", "Zn", "Zn", "Te", "Te", "Cd", "Cd", "Te", "Te", "Cd", "Cd", "Cd", "Cd", "Cd", "Cd", "Cd", "Cd", "Cd", "Cd", "Cd", "Cd", "Cd", "Cd", "Cd", "Cd", "Cd", "Cd", "Cd", "Cd", "Cd", "Cd", "Cd", "Cd", "Cd", "Cd", "Cd", "Cd", "Cd", "Cd", "Cd", "Cd", "Cd", "Cd", "Cd", "Cd", "Cd", "Cd", "Cd", "Cd"], "cartesian_positions_angstrom": [[-4.433, 9.44, -18.001], [-1.759, 10.761, -17.52], [-3.167, 4.988, -17.256], [1.66, 5.091, -18.232], [-1.344, 2.66, -17.151], [4.146, 6.072, -16.691], [-7.073, 8.39, -17.172], [-2.062, 7.91, -16.45], [0.927, 6.884, -16.047], [-5.047, 6.867, -15.85], [-2.255, 2.915, -14.408], [-6.428, 8.99, -14.322], [0.029, 4.728, -14.252], [-4.279, 10.868, -14.126], [-2.18, 9.258, -14.088], [-4.405, 4.758, -13.943], [2.151, 7.637, -11.888], [0.003, 6.082, -11.954], [-2.15, 7.676, -11.938], [-4.336, 12.25, -11.857], [-6.498, 7.645, -11.811], [-4.32, 6.172, -11.738], [-0.022, 4.604, -9.751], [-2.158, 3.047, -9.727], [-4.321, 10.692, -9.728], [-2.152, 9.169, -9.752], [2.142, 3.094, -9.699], [-4.312, 4.577, -9.667], [-0.007, 6.115, -7.573], [-4.32, 12.224, -7.569], [2.164, 7.636, -7.564], [-6.491, 7.651, -7.558], [-2.162, 7.654, -7.573], [-4.323, 6.132, -7.54], [-4.324, 4.586, -5.405], [-4.324, 10.701, -5.405], [0.0, 4.586, -5.405], [-2.162, 9.172, -5.405], [-6.486, 9.172, -5.405], [-2.162, 3.057, -5.405], [-2.162, 7.643, -3.243], [-6.486, 7.643, -3.243], [-2.162, 1.529, -3.243], [-4.324, 6.115, -3.243], [-8.647, 6.115, -3.243], [0.0, 6.115, -3.243], [-4.324, 4.586, -1.081], [-4.324, 10.701, -1.081], [0.0, 4.586, -1.081], [-2.162, 9.172, -1.081], [-6.486, 9.172, -1.081], [-2.162, 3.057, -1.081], [-2.162, 7.643, 1.081], [-6.486, 7.643, 1.081], [-2.162, 1.529, 1.081], [-4.324, 6.115, 1.081], [-8.647, 6.115, 1.081], [0.0, 6.115, 1.081], [-4.324, 4.586, 3.243], [-4.324, 10.701, 3.243], [0.0, 4.586, 3.243], [-2.162, 9.172, 3.243], [-6.486, 9.172, 3.243], [-2.162, 3.057, 3.243], [-2.162, 7.643, 5.405], [-6.486, 7.643, 5.405], [-2.162, 1.529, 5.405], [-4.324, 6.115, 5.405], [-8.647, 6.115, 5.405], [0.0, 6.115, 5.405], [-4.321, 4.585, 7.559], [-4.321, 10.696, 7.551], [-2.16, 9.175, 7.559], [-0.012, 4.577, 7.554], [-2.171, 3.05, 7.56], [-6.484, 9.181, 7.558], [-0.039, 6.134, 9.681], [-8.622, 6.106, 9.693], [-4.317, 6.123, 9.704], [2.156, 7.597, 9.687], [-2.18, 7.679, 9.736], [-6.469, 7.645, 9.707], [-4.298, 4.602, 11.861], [-2.188, 9.271, 11.843], [-2.215, 3.005, 11.813], [-0.147, 4.645, 11.862], [-4.225, 10.938, 11.99], [-6.531, 9.055, 12.191], [-6.984, 6.619, 13.926], [-2.32, 1.563, 14.115], [-2.284, 8.045, 14.241], [-4.168, 5.785, 14.552], [-0.269, 5.809, 14.533], [0.301, 2.909, 14.95], [-5.17, 8.925, 14.772], [3.785, 5.689, 15.613], [-2.123, 10.642, 15.912], [-3.419, 3.367, 16.032], [0.088, 4.699, 17.193], [-5.386, 6.834, 17.704], [-2.632, 5.747, 17.484], [0.493, 1.808, 17.745], [-0.276, 7.42, 18.134], [-5.74, 9.682, 17.488], [-2.989, 8.538, 18.043], [2.409, 6.293, 18.274], [-3.427, 11.342, 18.75], [-4.91, 4.112, 18.759], [-2.067, 3.036, 18.705], [-3.994, 6.318, 20.683], [-4.364, 9.162, 20.761], [1.561, 4.133, 20.306], [-1.21, 5.26, 20.423], [-6.313, 4.715, 21.597], [-0.496, -0.293, 21.602], [1.185, 6.981, 21.016], [-1.578, 8.023, 21.071], [-6.772, 7.426, 20.721], [-0.715, 2.561, 21.48], [-3.526, 3.619, 21.736], [-2.572, 5.85, 23.568], [-2.878, 8.673, 23.87], [-5.616, 9.786, 23.611], [0.323, 4.839, 23.183], [-4.835, 4.23, 24.761], [-3.264, 11.447, 24.272], [2.483, 6.327, 24.838], [-0.182, 7.522, 24.197], [-5.27, 6.988, 23.976], [0.599, 2.016, 24.204], [-2.086, 3.124, 24.492]]}}, {"contact_face": "(0001)", "contact_strains_percent": [-2.8, -4.8], "area_angstrom2": 105.8, "formula": "Cd75Te51Zn42", "electron_barrier_eV": 1.27, "hole_barrier_eV": 0.69, "interface_energy_J_per_m2": 0.12, "k_mesh": [4, 2, 1], "largest_force_eV_per_angstrom": 0.04, "relaxation_settled": true, "thickest_mixed_layer_angstrom": 2.4, "contact_atoms": 75, "contact_atoms_over_3.6_angstrom_from_the_semiconductors": 56, "structure_from_the_learned_potential": {"lattice_angstrom": [[-8.647, 0.0, 0.0], [-4.324, -12.229, 0.0], [-5.207, -5.319, 42.862]], "species": ["Cd", "Cd", "Cd", "Cd", "Cd", "Cd", "Cd", "Cd", "Cd", "Cd", "Cd", "Cd", "Cd", "Cd", "Cd", "Cd", "Cd", "Cd", "Cd", "Cd", "Cd", "Cd", "Cd", "Te", "Te", "Cd", "Cd", "Cd", "Cd", "Cd", "Te", "Cd", "Te", "Cd", "Te", "Zn", "Te", "Te", "Te", "Zn", "Zn", "Zn", "Zn", "Te", "Te", "Zn", "Zn", "Te", "Te", "Te", "Te", "Zn", "Zn", "Te", "Te", "Te", "Te", "Zn", "Zn", "Zn", "Zn", "Te", "Te", "Te", "Te", "Zn", "Zn", "Zn", "Zn", "Te", "Te", "Te", "Te", "Zn", "Zn", "Zn", "Zn", "Te", "Te", "Te", "Te", "Zn", "Zn", "Zn", "Zn", "Te", "Te", "Te", "Te", "Zn", "Zn", "Zn", "Zn", "Te", "Te", "Te", "Te", "Zn", "Zn", "Zn", "Zn", "Te", "Te", "Te", "Zn", "Zn", "Zn", "Zn", "Te", "Zn", "Zn", "Zn", "Te", "Te", "Zn", "Te", "Te", "Te", "Zn", "Te", "Te", "Te", "Cd", "Cd", "Cd", "Cd", "Cd", "Cd", "Te", "Cd", "Cd", "Cd", "Cd", "Cd", "Cd", "Cd", "Cd", "Cd", "Cd", "Cd", "Cd", "Cd", "Cd", "Cd", "Cd", "Cd", "Cd", "Cd", "Cd", "Cd", "Cd", "Cd", "Cd", "Cd", "Cd", "Cd", "Cd", "Cd", "Cd", "Cd", "Cd", "Cd", "Cd", "Cd", "Cd", "Cd", "Cd", "Cd"], "cartesian_positions_angstrom": [[-6.1, -10.654, -19.204], [-3.862, -4.928, -18.344], [-8.78, -2.901, -19.385], [-6.823, -5.114, -18.572], [-9.719, -5.617, -18.816], [-12.213, -12.302, -18.892], [-9.035, -11.792, -18.932], [-2.811, -1.869, -18.405], [-11.047, -8.305, -18.523], [-5.828, -2.325, -18.898], [-8.034, -8.294, -18.374], [-5.172, -7.77, -18.388], [-2.046, -6.408, -16.065], [-9.278, -1.411, -16.489], [-4.389, -10.385, -16.856], [-5.742, -3.642, -16.015], [-9.621, -9.96, -16.614], [-6.703, -6.571, -16.056], [-2.798, -3.57, -15.817], [-2.983, 0.442, -16.467], [-8.608, -4.228, -16.02], [-6.446, -0.403, -16.278], [-6.317, -9.768, -14.672], [-8.677, -7.828, -14.362], [-4.344, -7.258, -14.489], [-11.515, -9.842, -14.453], [-4.479, -1.549, -14.472], [-1.745, -1.651, -13.558], [-7.505, -1.772, -13.872], [-4.188, -0.159, -12.07], [-6.556, -4.095, -12.158], [-4.361, -5.852, -12.026], [-2.098, -4.224, -12.05], [-8.596, -6.046, -12.082], [-6.328, -10.602, -11.93], [-8.677, -0.162, -11.89], [-10.875, -10.781, -11.9], [-4.318, -7.576, -9.764], [-8.65, -7.668, -9.757], [-6.451, -9.12, -9.717], [-10.841, -9.155, -9.768], [-6.514, -3.037, -9.729], [-2.148, -3.076, -9.682], [-8.668, -1.519, -9.63], [-4.315, -1.574, -9.635], [-8.642, -6.14, -7.577], [-4.326, -6.11, -7.556], [-6.486, -10.674, -7.577], [-6.495, -4.598, -7.591], [-10.808, -10.669, -7.586], [-2.152, -4.616, -7.553], [-8.648, -12.205, -7.545], [-4.321, -12.183, -7.52], [-8.647, -7.643, -5.405], [-4.324, -7.643, -5.405], [-4.324, -1.529, -5.405], [-8.647, -1.529, -5.405], [-6.486, -3.057, -5.405], [-2.162, -3.057, -5.405], [-6.486, -9.172, -5.405], [-10.809, -9.172, -5.405], [-6.486, -4.586, -3.243], [-2.162, -4.586, -3.243], [-6.486, -10.701, -3.243], [-10.809, -10.701, -3.243], [-8.647, -12.229, -3.243], [-4.324, -12.229, -3.243], [-4.324, -6.115, -3.243], [-8.647, -6.115, -3.243], [-4.324, -1.529, -1.081], [-8.647, -1.529, -1.081], [-4.324, -7.643, -1.081], [-8.647, -7.643, -1.081], [-6.486, -9.172, -1.081], [-10.809, -9.172, -1.081], [-2.162, -3.057, -1.081], [-6.486, -3.057, -1.081], [-6.486, -10.701, 1.081], [-10.809, -10.701, 1.081], [-2.162, -4.586, 1.081], [-6.486, -4.586, 1.081], [-4.324, -6.115, 1.081], [-8.647, -6.115, 1.081], [-4.324, -12.229, 1.081], [-8.647, -12.229, 1.081], [-4.324, -7.643, 3.243], [-8.647, -7.643, 3.243], [-8.647, -1.529, 3.243], [-4.324, -1.529, 3.243], [-2.162, -3.057, 3.243], [-6.486, -3.057, 3.243], [-10.809, -9.172, 3.243], [-6.486, -9.172, 3.243], [-2.162, -4.586, 5.405], [-6.486, -4.586, 5.405], [-10.809, -10.701, 5.405], [-6.486, -10.701, 5.405], [-4.324, -12.229, 5.405], [-8.647, -12.229, 5.405], [-8.647, -6.115, 5.405], [-4.324, -6.115, 5.405], [-4.333, -1.552, 7.556], [-4.32, -7.63, 7.561], [-8.654, -1.57, 7.52], [-2.171, -3.07, 7.558], [-10.801, -9.15, 7.555], [-6.493, -3.075, 7.58], [-6.481, -9.155, 7.568], [-8.643, -7.618, 7.606], [-8.622, -12.211, 9.67], [-4.31, -12.298, 9.663], [-4.366, -6.063, 9.679], [-10.82, -10.761, 9.65], [-6.514, -4.541, 9.792], [-8.668, -6.073, 9.777], [-2.184, -4.543, 9.75], [-6.448, -10.736, 9.695], [-8.632, -1.394, 11.95], [-2.115, -2.937, 11.854], [-4.19, -1.297, 11.969], [-4.411, -7.48, 11.884], [-8.684, -7.617, 11.974], [-10.928, -9.375, 12.098], [-6.382, -3.113, 12.339], [-6.514, -9.418, 12.219], [-4.932, -5.418, 13.678], [-11.252, -12.945, 15.536], [-8.226, -11.834, 14.271], [-2.18, -4.431, 14.07], [-9.506, -7.044, 14.633], [-5.684, -12.436, 15.932], [-4.392, -11.177, 13.556], [-6.491, -9.603, 15.118], [-10.636, -10.13, 14.785], [-6.152, -3.509, 15.319], [-8.983, -2.925, 15.749], [-6.718, -6.639, 15.624], [-3.479, -2.214, 15.692], [-7.591, -3.45, 18.27], [-1.862, -3.564, 18.656], [-8.971, -5.883, 17.36], [-4.723, -3.44, 17.958], [-3.327, -5.966, 17.86], [-10.529, -8.353, 17.003], [-6.231, -6.06, 18.67], [-4.814, -8.287, 17.07], [-3.343, -10.813, 17.769], [-8.35, -8.501, 18.858], [-6.287, -10.583, 18.172], [-0.372, -0.93, 18.925], [-9.002, -11.015, 17.124], [-3.263, -0.945, 18.733], [-6.113, -0.834, 18.894], [-7.467, -1.248, 21.716], [-1.713, -1.136, 21.709], [-8.862, -3.735, 21.28], [-4.591, -1.27, 21.609], [-3.094, -3.763, 21.888], [-1.364, -6.198, 20.397], [-5.82, -3.782, 20.737], [-4.148, -6.407, 21.197], [-2.785, -8.769, 19.998], [-7.181, -6.186, 21.727], [-5.845, -8.524, 20.282], [-4.538, -10.795, 21.42], [-8.897, -8.481, 21.95], [-7.516, -10.891, 21.047], [-10.351, -10.94, 21.708]]}, "structure_relaxed_in_r2scan": {"lattice_angstrom": [[-8.647, 0.0, 0.0], [-4.324, -12.229, 0.0], [-5.276, -5.237, 42.845]], "species": ["Cd", "Cd", "Cd", "Cd", "Cd", "Cd", "Cd", "Cd", "Cd", "Cd", "Cd", "Cd", "Cd", "Cd", "Cd", "Cd", "Cd", "Cd", "Cd", "Cd", "Cd", "Cd", "Cd", "Te", "Te", "Cd", "Cd", "Cd", "Cd", "Cd", "Te", "Cd", "Te", "Cd", "Te", "Zn", "Te", "Te", "Te", "Zn", "Zn", "Zn", "Zn", "Te", "Te", "Zn", "Zn", "Te", "Te", "Te", "Te", "Zn", "Zn", "Te", "Te", "Te", "Te", "Zn", "Zn", "Zn", "Zn", "Te", "Te", "Te", "Te", "Zn", "Zn", "Zn", "Zn", "Te", "Te", "Te", "Te", "Zn", "Zn", "Zn", "Zn", "Te", "Te", "Te", "Te", "Zn", "Zn", "Zn", "Zn", "Te", "Te", "Te", "Te", "Zn", "Zn", "Zn", "Zn", "Te", "Te", "Te", "Te", "Zn", "Zn", "Zn", "Zn", "Te", "Te", "Te", "Zn", "Zn", "Zn", "Zn", "Te", "Zn", "Zn", "Zn", "Te", "Te", "Zn", "Te", "Te", "Te", "Zn", "Te", "Te", "Te", "Cd", "Cd", "Cd", "Cd", "Cd", "Cd", "Te", "Cd", "Cd", "Cd", "Cd", "Cd", "Cd", "Cd", "Cd", "Cd", "Cd", "Cd", "Cd", "Cd", "Cd", "Cd", "Cd", "Cd", "Cd", "Cd", "Cd", "Cd", "Cd", "Cd", "Cd", "Cd", "Cd", "Cd", "Cd", "Cd", "Cd", "Cd", "Cd", "Cd", "Cd", "Cd", "Cd", "Cd", "Cd", "Cd"], "cartesian_positions_angstrom": [[-6.156, -10.736, -19.268], [-3.792, -4.877, -18.456], [-8.757, -2.942, -19.401], [-6.779, -5.08, -18.549], [-9.695, -5.703, -18.802], [-12.246, -12.396, -18.944], [-9.033, -11.768, -18.877], [-2.748, -1.854, -18.5], [-11.025, -8.372, -18.406], [-5.773, -2.298, -18.838], [-8.02, -8.312, -18.419], [-5.145, -7.791, -18.443], [-2.1, -6.307, -16.048], [-9.248, -1.473, -16.539], [-4.348, -10.416, -16.931], [-5.69, -3.704, -16.081], [-9.459, -10.006, -16.492], [-6.681, -6.62, -16.113], [-2.778, -3.47, -15.84], [-2.891, 0.383, -16.495], [-8.586, -4.269, -15.987], [-6.454, -0.43, -16.31], [-6.338, -9.793, -14.706], [-8.698, -7.8, -14.384], [-4.346, -7.29, -14.47], [-11.562, -9.906, -14.494], [-4.574, -1.61, -14.415], [-1.801, -1.63, -13.547], [-7.556, -1.707, -13.883], [-4.213, -0.136, -12.089], [-6.58, -4.088, -12.182], [-4.389, -5.848, -12.025], [-2.124, -4.219, -12.042], [-8.623, -6.037, -12.064], [-6.336, -10.587, -11.936], [-8.704, -0.152, -11.889], [-10.905, -10.762, -11.901], [-4.338, -7.567, -9.761], [-8.665, -7.664, -9.753], [-6.466, -9.12, -9.715], [-10.864, -9.149, -9.77], [-6.525, -3.034, -9.745], [-2.159, -3.074, -9.672], [-8.677, -1.514, -9.629], [-4.329, -1.567, -9.64], [-8.644, -6.135, -7.574], [-4.334, -6.102, -7.554], [-6.492, -10.677, -7.575], [-6.499, -4.591, -7.592], [-10.814, -10.667, -7.585], [-2.155, -4.617, -7.545], [-8.657, -12.206, -7.553], [-4.325, -12.182, -7.524], [-8.647, -7.643, -5.405], [-4.324, -7.643, -5.405], [-4.324, -1.529, -5.405], [-8.647, -1.529, -5.405], [-6.486, -3.057, -5.405], [-2.162, -3.057, -5.405], [-6.486, -9.172, -5.405], [-10.809, -9.172, -5.405], [-6.486, -4.586, -3.243], [-2.162, -4.586, -3.243], [-6.486, -10.701, -3.243], [-10.809, -10.701, -3.243], [-8.647, -12.229, -3.243], [-4.324, -12.229, -3.243], [-4.324, -6.115, -3.243], [-8.647, -6.115, -3.243], [-4.324, -1.529, -1.081], [-8.647, -1.529, -1.081], [-4.324, -7.643, -1.081], [-8.647, -7.643, -1.081], [-6.486, -9.172, -1.081], [-10.809, -9.172, -1.081], [-2.162, -3.057, -1.081], [-6.486, -3.057, -1.081], [-6.486, -10.701, 1.081], [-10.809, -10.701, 1.081], [-2.162, -4.586, 1.081], [-6.486, -4.586, 1.081], [-4.324, -6.115, 1.081], [-8.647, -6.115, 1.081], [-4.324, -12.229, 1.081], [-8.647, -12.229, 1.081], [-4.324, -7.643, 3.243], [-8.647, -7.643, 3.243], [-8.647, -1.529, 3.243], [-4.324, -1.529, 3.243], [-2.162, -3.057, 3.243], [-6.486, -3.057, 3.243], [-10.809, -9.172, 3.243], [-6.486, -9.172, 3.243], [-2.162, -4.586, 5.405], [-6.486, -4.586, 5.405], [-10.809, -10.701, 5.405], [-6.486, -10.701, 5.405], [-4.324, -12.229, 5.405], [-8.647, -12.229, 5.405], [-8.647, -6.115, 5.405], [-4.324, -6.115, 5.405], [-4.328, -1.55, 7.554], [-4.314, -7.629, 7.561], [-8.652, -1.568, 7.522], [-2.169, -3.07, 7.565], [-10.796, -9.155, 7.569], [-6.49, -3.076, 7.589], [-6.479, -9.148, 7.57], [-8.641, -7.618, 7.601], [-8.604, -12.208, 9.667], [-4.306, -12.287, 9.655], [-4.37, -6.061, 9.681], [-10.808, -10.752, 9.679], [-6.501, -4.519, 9.812], [-8.646, -6.064, 9.765], [-2.174, -4.546, 9.753], [-6.438, -10.724, 9.693], [-8.633, -1.372, 11.945], [-2.1, -2.94, 11.862], [-4.165, -1.288, 11.965], [-4.406, -7.496, 11.884], [-8.622, -7.619, 11.956], [-10.894, -9.335, 12.137], [-6.379, -3.091, 12.4], [-6.478, -9.464, 12.271], [-4.991, -5.446, 13.674], [-11.239, -13.034, 15.401], [-8.152, -11.742, 14.233], [-2.176, -4.505, 14.028], [-9.368, -7.08, 14.637], [-5.727, -12.505, 16.066], [-4.387, -11.213, 13.636], [-6.402, -9.55, 15.199], [-10.57, -10.188, 14.791], [-6.203, -3.586, 15.343], [-9.031, -2.974, 15.711], [-6.568, -6.63, 15.784], [-3.57, -2.212, 15.533], [-7.572, -3.427, 18.202], [-1.859, -3.54, 18.536], [-8.919, -5.893, 17.349], [-4.703, -3.389, 17.915], [-3.333, -5.922, 17.738], [-10.529, -8.347, 16.964], [-6.211, -6.036, 18.74], [-4.791, -8.344, 17.322], [-3.299, -10.87, 17.778], [-8.37, -8.536, 18.866], [-6.274, -10.619, 18.268], [-0.371, -0.951, 19.04], [-8.96, -11.008, 17.167], [-3.273, -0.94, 18.844], [-6.121, -0.859, 18.935], [-7.518, -1.253, 21.723], [-1.76, -1.113, 21.776], [-8.931, -3.737, 21.142], [-4.629, -1.233, 21.589], [-3.12, -3.734, 21.863], [-1.406, -6.212, 20.18], [-5.828, -3.756, 20.73], [-4.148, -6.393, 21.152], [-2.854, -8.796, 19.997], [-7.236, -6.173, 21.639], [-5.905, -8.535, 20.343], [-4.585, -10.78, 21.544], [-9.03, -8.406, 21.888], [-7.553, -10.867, 21.146], [-10.409, -10.946, 21.686]]}}], "notes_on_the_results": {"notes": ["in cells 1, 2, 3 and 4 the two interfaces together are rich in the semiconductor's anions, as the search could choose among a face's endings and add atoms; a real contact with fewer to draw on could have another barrier", "in 3 of its 4 cells the two crystals have mixed, so the interface isn't abrupt: the barrier there is that of the mixed layer found, and not of the contact's own crystal and face, and the interface energy includes the heat of that reaction, as far as this thin cell and short search let it go", "the search could add or remove atoms at the chemical potentials given, as if from a reservoir, and the interface energy includes what that gained; had the two crystals been their only source, with pure elements left over, the same cells would give 0.53 J/m², or less if those elements reacted in turn", "in cells 1 and 4 the thin contact has sheared, changed its structure or lost its order, as most atoms in its middle have left its crystal's sites, and the interface energy includes what that gained", "the calculated gap is 0.2 to 0.4 eV narrower than the measured one"]}, "run_times": ["structure search with the learned potential PET-MAD, 5 runs (79 to 168 atoms): 433 to 812 s each on 16 vCPUs (AMD EPYC).", "r²SCAN relaxation in our DFT code, 3 runs (79 to 136 atoms): 148 to 479 s each on 16 vCPUs (AMD EPYC).", "r²SCAN single point in our DFT code (136 atoms): 816 s on 16 vCPUs (AMD EPYC).", "r²SCAN single point in our DFT code (79 atoms): 90 s on 16 vCPUs (AMD EPYC).", "r²SCAN single point in our DFT code, 2 runs (131 to 168 atoms): 189 to 222 s each on 60 vCPUs (AMD EPYC, Intel Xeon).", "r²SCAN relaxation in our DFT code (168 atoms): 302 s on 60 vCPUs (AMD EPYC)."]}